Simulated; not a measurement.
{"formula": "Au2Al2Sn", "space_group": "P6_3/mmc", "property": "orbital make-up of the electronic states", "method": {"name": "r²SCAN, with Löwdin's projections of the states", "program": "our DFT code", "known_error": "In our tests on 61 crystals, our DFT code and VASP agreed within 0.05 eV on a centre and 1 point on a share nine times in ten, but another choice of orbitals often changes a share by 10 to 60% of itself, and typically moves a centre by 0.1 eV, or by 0.3 for an early metal's d and 0.7 for a metal's p."}, "notes": ["Our DFT code projects the states on free atoms' orbitals, made orthogonal by Löwdin's method, and our own script averages over energy, so counts and shares are approximate.", "A shell's centre is the mean energy of the middle 80% of its filled states, over all its element's atoms, and its marks are the means around their 10% and 90% points. Its count includes its share of the bonds, so a formally empty shell has one too.", "Energies are from the Fermi level, and states are counted down to −12 eV, or −17 for Al 3p, Sn 5s and Sn 5p. A shell may have gaps between its marks, so its centre is a mean and needn't be a level. Weight in a distant band can pull a mark far out, and the centre too.", "Densities of states are of both spins, and are converged to about 5%, except beside narrow peaks and in dips. Those at the Fermi level are averaged over about 0.1 eV, so beside a steep edge they take in its tail.", "The rest of the states lies in shells that aren't named, such as most elements' outer s, or in no orbital, as between the atoms. Most metals' empty p shells aren't projected on, so their neighbours' counts and shares take in part of that weight.", "These states are calculated without spin–orbit coupling, which would split Au 5d and Sn 5p."], "structure": {"cell": {"a": 4.252, "c": 12.71}, "sites": [["Au", "4f", "1/3", "2/3", 0.1334], ["Al", "4f", "1/3", "2/3", 0.5665], ["Sn", "2b", 0, 0, 0.25]], "relaxed_in": "r²SCAN", "starting_structure": "a calculated one, made by putting other elements into a structure from the Materials Project or the Crystallography Open Database and relaxing it with the learned potential PET-OMat"}, "values": {"filled_shells": {"Au 5d": {"electrons_per_atom": 9.5, "centre_eV": -5.99, "lower_mark_eV": -7.1, "upper_mark_eV": -4.7}, "Al 3p": {"electrons_per_atom": 2.1, "centre_eV": -4.19, "lower_mark_eV": -8.5, "upper_mark_eV": -0.7}, "Sn 5s": {"electrons_per_atom": 1.5, "centre_eV": -7.34, "lower_mark_eV": -10.3, "upper_mark_eV": -2.3}, "Sn 5p": {"electrons_per_atom": 2.8, "centre_eV": -3.55, "lower_mark_eV": -7.6, "upper_mark_eV": -0.8}}, "states_at_the_fermi_level_per_eV_per_atom": 0.25, "mean_states_per_eV_per_atom_in_ranges_from_the_fermi_level": {"−1.5 to 0 eV": 0.32, "−0.3 to 0 eV": 0.26, "0 to 0.3 eV": 0.26, "0 to 1.5 eV": 0.29}, "shares_at_the_fermi_level_percent": {"Al 3p": 41, "Sn 5p": 22, "Au 5d": 11, "Sn 5s": 3, "the rest": 23}, "states_at_the_fermi_level_per_eV_per_atom_of_its_element": {"Au 5d": 0.067, "Al 3p": 0.26, "Sn 5s": 0.044, "Sn 5p": 0.28}}, "ground_state": {"method": "r²SCAN", "program": "our DFT code", "energy_above_hull_meV_per_atom": 9, "magnetic_order": "none"}, "notes_on_the_results": {"notes": ["Within 1.5 eV of the Fermi level the density of states, per eV and atom and averaged over about 0.1 eV, is highest (0.42) at −1.35 eV. Within 1.5 eV of the Fermi level it is lowest (0.24) at +0.40 eV."]}, "run_times": {"this_property": ["Our DFT code, r²SCAN single point with density of states (10 atoms, 300 k-points, 1,944-point k-mesh for the density of states): 12 s on 16 vCPUs (AMD EPYC)."]}}